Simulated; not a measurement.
{"step": "Si–H → bare Si + H on a nearby anion", "site": "a dangling bond on Si, backed by three O", "place": "2.6 Å into the amorphous SiO₂ from interface 1, Si(001) under SiO₂", "stack": "SiO₂ on Si(001) (model 2)", "series": ["H that leaves one passivated site, to end on a nearby anion (at H141, a dangling bond on Si, backed by three O) in a stack of SiO₂ on Si(001) (model 2), by the charge", "the step X–H → bare X + H on a nearby anion (X is the site's own atom), at the dangling bonds in a stack of SiO₂ on Si(001) (model 2)"], "model": "The clean cell has 257 atoms and is 12.2 × 12.2 Å in the plane. It repeats 18 Å of Si and 12 Å of amorphous SiO₂, with no vacuum. In the plane the Si has r²SCAN's lattice constant (a = 5.444 Å). The film is one small, fully bonded network of about 2.2 g/cm³, which stands in for the glass. The channel's atoms with one, two and three bonds to O number 5, 4 and 3 at interface 1, and 3, 4 and 5 at interface 2. The cell is one of 48 networks that were annealed by switching bonds under a model of springs, with six H atoms on chosen sorts of site. The learned potential PET-MAD relaxed the lowest, and r²SCAN chose among eight for a low energy, a clean gap, a small field in the channel and a usual density. The cell was aged until 47 anneals and pushes with PET-MAD proposed nothing that r²SCAN put 0.01 eV lower. r²SCAN then relaxed its atoms and its period. A real interface has many local structures, and this is only one.", "method": "Plane-wave PAW DFT in our DFT code, with waves that fade out about a cutoff of 510 eV and end at 561, the one k-point (¼, ¼, ¼) and 0.01 eV of Gaussian smearing. A model of springs sketched routes for this step, with its possible partners and the sides from which they meet. A learned potential followed those, and proposed 3 routes. The meta-GGA r²SCAN took a single point at each one's top, and relaxed the ends of each, with all atoms free in a fixed lattice. It ran a climbing-image nudged elastic band of five inner images on 3 of them, and the one with about the lowest top is given, with a preference for the named bonds and for low ends. The screened hybrid HSE06 then relaxed that route's ends and band again. The values in the double range-separated hybrid HISS are single points on HSE06's structures. The values in the GGA RPBE are single points on r²SCAN's structures. The periodic images of each stage's fitted dipole are removed by this study's own model of layered dielectrics. Every functional's start, top and end were solved with a search for lower electronic states. This is one step at one site of one model, and another mechanism can be lower. The energies have no vibrations, tunnelling or temperature.", "known_errors": "Against 10 measured activation energies of H₂'s reaction with dangling bonds and of the H's loss, with zero-point terms, HSE06 was 0.35 eV off on average (16% of their size). That missed our marks, but beat predicting no change between like cases. The others' mean misses were: HISS 0.36 eV (17%), r²SCAN 0.39 eV (18%). At the Si and Ge of a channel, its barriers counted from H₂ in the gas were on average 0.33 eV too low (21%), and its energies to free an H atom 0.48 eV too high (18%). Some of the measured barriers count from H₂ dissolved in the oxide, which could move that first error by 0.1 eV (6%) either way. Those are all in Si, SiGe, SiC or SiO₂, and no other material's, passivant's or step's energy was checked. In 162 cases drawn at random, a wider search from another seed found a top over 0.1 eV lower in r²SCAN for 11, by up to 1.05 eV (65% of its barrier). In 124 cases, VASP's r²SCAN barrier on the same structures differed by 0.01 eV on average (0.9%).", "notes": ["In r²SCAN another route's end, with the products placed otherwise, lies 0.22 eV under this one's, so the barrier from there is that much higher."], "conventions": "The reaction energy is the end's less the start's. Each is this route's own local minimum, with the reactants or the products side by side, and their lowest form can lie well under it. Atoms keep their numbers in the clean stack, but for added ones and the site's own H, which follow those, and z runs across the layers. Each near atom is given in one periodic image, so a bond may cross the cell's edge. An IAO charge is an atom's charge in our DFT code's intrinsic atomic orbitals.", "bonds_in_HSE06": {"broken": ["Si140–H258"], "formed": ["O244–H258"]}, "barrier_eV": {"HSE06": 3.62, "HISS": 3.93, "r²SCAN": 3.59, "RPBE": 3.34}, "reverse_barrier_eV": {"HSE06": 0.9, "HISS": 0.97, "r²SCAN": 0.77, "RPBE": 0.81}, "reaction_energy_eV": {"HSE06": 2.73, "HISS": 2.96, "r²SCAN": 2.82, "RPBE": 2.53}, "agreement_of_the_functionals": {"spread_of_the_barrier": "0.59 eV, or 16% of HSE06's barrier", "all_give_the_reaction_energy_one_sign": true}, "paths": {"HSE06": {"distance_along_it_angstrom": [0.0, 0.61, 1.34, 1.49, 2.03, 2.76, 3.09], "uncorrected_energy_eV": [0.0, 0.12, 1.22, 1.76, 3.62, 2.74, 2.73], "lengths_angstrom": {"Si140–H258": [1.46, 1.46, 1.49, 1.5, 1.65, 2.36, 2.38], "O244–H258": [2.52, 2.44, 1.94, 1.79, 1.23, 0.97, 0.98]}}, "r²SCAN": {"distance_along_it_angstrom": [0.0, 0.56, 0.98, 1.57, 2.11, 2.62, 3.1], "uncorrected_energy_eV": [0.0, 0.09, 0.36, 1.84, 3.59, 2.91, 2.82], "lengths_angstrom": {"Si140–H258": [1.46, 1.46, 1.47, 1.5, 1.67, 2.17, 2.37], "O244–H258": [2.52, 2.46, 2.31, 1.78, 1.22, 0.98, 0.98]}}}, "hydrogen's_vibrations_in_r²SCAN": {"moving_atoms_with_all_others_held": ["H258"], "harmonic_modes_per_cm": {"start": [821, 835, 2287], "top": ["1350i", 607, 1833], "end": [480, 1186, 3396]}, "zero_point_energy_to_add_eV": {"barrier": {"H": -0.093, "D": -0.066}, "reverse_barrier": {"H": -0.163, "D": -0.115}, "reaction_energy": {"H": 0.069, "D": 0.049}}}, "rates": {"about": "Estimates as (kT/h) exp(−barrier/kT), with any zero-point term above, and with no entropy or tunnelling. They are for atoms that already lie as at that end, so the supply of a reactant isn't in them. A barrier under 0.15 eV has none, nor has a path with no top between its ends, or an end that is held or that lies over a dip. The isotope ratio is from the harmonic partition functions of the modes above. An error of 0.1 eV is a factor of 18 at 125 °C, and of 6 at 400 °C.", "forward at 125 °C": {"log10_per_second": {"HSE06": -31.7, "HISS": -35.6, "r²SCAN": -31.3, "RPBE": -28.2}, "spread_in_decades": 7.4, "rate_over_that_with_D_for_every_moving_H": 2.3}, "forward at 400 °C": {"log10_per_second": {"HSE06": -13.3, "HISS": -15.6, "r²SCAN": -13.0, "RPBE": -11.2}, "spread_in_decades": 4.4, "rate_over_that_with_D_for_every_moving_H": 1.7}, "reverse at 125 °C": {"log10_per_second": {"HSE06": 3.6, "HISS": 2.7, "r²SCAN": 5.2, "RPBE": 4.7}, "spread_in_decades": 2.5, "rate_over_that_with_D_for_every_moving_H": 4.2}, "reverse at 400 °C": {"log10_per_second": {"HSE06": 7.6, "HISS": 7.1, "r²SCAN": 8.6, "RPBE": 8.3}, "spread_in_decades": 1.5, "rate_over_that_with_D_for_every_moving_H": 2.5}}, "electrons_in_HSE06": {"gap of Si, eV": 1.13, "start": {"iao_charges": {"H258": -0.18, "Si140": 1.57, "O244": -0.92}}, "top": {"iao_charges": {"H258": 0.25, "Si140": 1.1, "O244": -0.85}}, "end": {"iao_charges": {"H258": 0.41, "Si140": 0.86, "O244": -0.76}, "localised orbitals over the valence edge of Si": [{"eV": -0.69, "spin": "both", "filling": 1.0, "largest_shares": {"Si140": 0.49}}]}}, "ends_in_HSE06": {"start": [{"atom": "H258", "bonds_angstrom": {"Si140": 1.464}}, {"atom": "Si140", "bonds_angstrom": {"H258": 1.464, "O244": 1.609, "O224": 1.613, "O200": 1.62}, "bond_angles_degrees": [106.7, 107.7, 109.0, 109.9, 111.2, 112.4]}, {"atom": "O244", "bonds_angstrom": {"Si140": 1.609, "Si146": 1.622}, "bond_angles_degrees": [145.6]}], "end": [{"atom": "H258", "bonds_angstrom": {"O244": 0.975}}, {"atom": "Si140", "bonds_angstrom": {"O200": 1.666, "O224": 1.677, "O244": 2.017}, "bond_angles_degrees": [89.3, 98.1, 98.2]}, {"atom": "O244", "bonds_angstrom": {"H258": 0.975, "Si146": 1.698, "Si140": 2.017}, "bond_angles_degrees": [99.3, 109.2, 144.3]}]}, "near_atoms_in_HSE06_angstrom": {"start": {"H258": [1.08, 0.75, 0.96], "O244": [0.2, -0.04, -1.26], "Si140": [1.26, 0.89, -0.48], "O197": [-2.33, -0.06, 0.74], "Si146": [-0.85, -0.13, -2.49], "H134": [0.19, -2.52, -0.94], "O224": [1.04, 2.41, -0.99], "O200": [2.78, 0.49, -0.87], "O220": [-2.33, -0.38, -1.87], "Si150": [-2.26, 0.43, 2.27], "Si162": [-3.22, -0.49, -0.53], "O245": [-1.15, -0.36, 3.12], "O192": [-1.89, 1.99, 2.23], "O209": [-0.87, 1.28, -3.26], "O250": [1.34, -1.12, 3.29], "Si133": [0.41, -3.34, -2.15], "O210": [-0.28, 3.84, 1.24], "Si167": [-0.76, 3.07, 2.58], "O204": [0.46, 2.3, 3.34], "Si157": [3.63, -0.09, -2.12], "O233": [-3.63, -2.02, -0.31], "Si126": [-0.13, -1.78, -3.97], "Si161": [2.04, 3.63, -1.27], "O194": [2.78, 0.96, 3.73], "O189": [3.46, 3.31, -0.58]}, "top, those over 0.1 Å from the start": {"H258": [0.0, 0.0, 0.0], "Si140": [1.31, 0.96, -0.28]}, "end, those over 0.1 Å from the start": {"H258": [-0.63, -0.18, -0.27], "O244": [-0.04, 0.01, -1.02], "Si140": [1.39, 1.06, -0.06], "O224": [1.09, 2.36, -1.08]}}, "other_routes_in_r²SCAN": ["Its top lies 0.01 eV over the given one's.", "Its top lies 0.03 eV over the given one's."], "run_times": ["r²SCAN relaxation in our DFT code (257 atoms): 65 s on 16 vCPUs (AMD EPYC).", "r²SCAN single point with a search for lower states in our DFT code, 4 runs (257 atoms): 113 to 527 s each on 16 vCPUs (AMD EPYC, AMD EPYC 9755, Intel Xeon).", "sketches of the reaction's routes from a model of springs: 3 s on 2 vCPUs (Intel Xeon).", "searches for saddles and their ends with a learned potential, and not DFT (257 atoms): 17 s on one shared H100.", "r²SCAN single point in our DFT code, 3 runs (257 atoms): 45 to 54 s each on 16 vCPUs (AMD EPYC).", "r²SCAN relaxation of a reaction's end in our DFT code, 6 runs (257 atoms): 59 to 272 s each on 16 vCPUs (AMD EPYC, Intel Xeon).", "r²SCAN elastic band in our DFT code, 3 runs (257 atoms): 715 to 1,414 s each on 16 vCPUs (AMD EPYC, Intel Xeon, Intel Xeon 6975P-C).", "HSE06 relaxation in our DFT code (257 atoms): 22 s on one H200.", "HSE06 single point with a search for lower states in our DFT code (257 atoms): 37 s on one H200.", "HSE06 relaxation of a reaction's end in our DFT code, 2 runs (257 atoms): 468 to 688 s each on 16 vCPUs (Intel Xeon).", "HSE06 elastic band in our DFT code (257 atoms): 2,087 s on 32 vCPUs (AMD EPYC).", "HSE06 single point with a search for lower states in our DFT code, 3 runs (257 atoms): 870 to 2,017 s each on 32 vCPUs (Intel Xeon).", "HISS single point with a search for lower states in our DFT code, 3 runs (257 atoms): 542 to 795 s each on 32 vCPUs (AMD EPYC, Intel Xeon).", "HISS single point with a search for lower states in our DFT code (257 atoms): 46 s on one H200.", "RPBE single point with a search for lower states in our DFT code, 4 runs (257 atoms): 91 to 209 s each on 16 vCPUs (AMD EPYC, Intel Xeon, Intel Xeon 6975P-C).", "r²SCAN displacements of hydrogen in our DFT code, 3 runs (257 atoms): 229 to 611 s each on 16 vCPUs (AMD EPYC 9755, Intel Xeon)."]}